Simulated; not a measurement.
{"property": "capture of carriers at a defect's level", "host": "SiGe, ordered as zinc blende (the real alloy is random)", "formula": "SiGe", "space_group": "F-43m", "defect": "P on a site of Si next to an interstitial H", "symbol": "P_Si–H_i", "level": "(+2/+1)", "method": "Every value is calculated by DFT, and not measured, in our plane-wave PAW DFT code. Each is under its method's name: the screened hybrid HSE06; DD-r²SCAN, which is r²SCAN with a share of 1/ε∞ = 0.081 of unscreened exact exchange; the middle-range hybrid HISS; or plain r²SCAN, whose gap is too narrow. The cell has 216 sites, on r²SCAN's lattice, with a shifted 2×2×2 k-mesh and smooth cutoffs centred on 480 eV (HSE06 and HISS) and 510 eV (DD-r²SCAN and r²SCAN). The defect's runs and the band edges take large frozen cores for Ge. Each charge's start came from a search of many sites, shapes and spins in r²SCAN and HSE06, on an earlier build. HSE06 relaxed those starts. To find two states that a downhill path joins, one charge's structure is then given the other charge and relaxed. Each method relaxed both states at those spins, and followed each along the line through the minima, with closed shells kept unpolarised. Lower electronic states were searched for at both minima's structures, and not at the other points. The points take a looser SCF tolerance than the default, which moved a test's energy by under 0.2 meV. Where the carrier leaves its orbital on the defect, the difference of the two curves is extended as a straight line. Levels have Kumagai and Oba's correction (Phys. Rev. B 89, 195205), and count from that method's own band edges. Cross-sections follow Alkauskas, Yan and Van de Walle (Phys. Rev. B 90, 075202), on each method's anharmonic curves. All take HSE06's electron–phonon coupling with the bands within 26 meV of the edge, uncorrected for the cell's charge, and a point charge's Sommerfeld factor at HSE06's harmonic mean mass. That analysis is by our own code. There is no spin–orbit coupling, dispersion term, vibrational entropy or narrowing of the gap by vibrations.", "lab_check": {"result": "This kind missed most of the marks that were set before it was compared with measurements. Only its levels passed. The figures are HSE06's, mostly for Si, Ge and GaN, and no gate oxide or silicon nitride was checked.", "levels": "Passed in HSE06 and DD-r²SCAN, and missed in the other two. 55 of 57 were found, and missed by 0.13 eV on average (10% of the gap), and by up to 0.67. DD-r²SCAN's missed by 0.13, HISS's by 0.18 and r²SCAN's by 0.28. Differences within a host missed by 0.14 eV, which is 90% of their mean size, though those over 0.2 eV had the right sign in 93% of pairs. The only three in oxides (Ga₂O₃ and ZnO) were all about 0.4 eV too shallow (34 to 71% of their depth). HSE06's gaps of GaN and AlN are 8% too narrow, and the other hybrids' 5 to 16% too wide. Oxides' gaps may be further off.", "relaxation_energies": "Missed. 20 were too large by 0.17 eV on average (53% of the measured mean), as an offset and not a factor, and the other hybrids' were larger still. In GaN about 0.07 eV of that comes from how the measured ones are defined. Changes within a host were good to 28%, and those over 0.1 eV had the right sign in 96% of pairs. Ten phonon energies were 37% too low, largely as they leave out the ions beyond the cell.", "light": "Missed. All 16 energies were too low, by 0.45 eV on average (17%; DD-r²SCAN's missed by 12% and HISS's by 11%) and by up to 1.3 in ZnO, though changes over 0.2 eV within a host all had the right sign. Ten widths in GaN were within 11% on average, but their order was unreliable.", "cross_sections": "Missed badly. 30 of 44 got a value. The 16 that release under three times their relaxation energy were off by a median factor of 10, and by up to 10⁵. The other 14 were off by a median factor of about 6,000, and by up to 10¹⁰ or more, nearly all too low, as were all 7 at attractive centres.", "barriers": "Missed. The cross-sections' own had a value for only 11, which missed by 0.02 eV on average, or as much as their size. Of the 16 classical barriers on the curves, 8 were under 0.1 eV, and the rest were 0.12 to 2.3 eV. So a high barrier or a small cross-section here doesn't show that the real capture is slow."}, "known_error": "A random sample, of 69 levels of 25 defects, was repeated in HSE06 in a cell about twice as large, at one k-point. In gaps over 2 eV the levels moved by 0.3% of the gap on average, the relaxation energies by 1.5% of their mean and the barriers by 5% of theirs. In narrower gaps those were 1.3%, 7% and 27%, the last mostly in a few cases. Cross-sections typically moved under twofold, but at worst by over 10⁵ (in Ge). By the later, fuller set of those repeats, about one in nine distances between the minima, and one in seven Huang–Rhys factors, moved by 10% or more. Searching 26 crossings in all coordinates changed their barriers by about 20% of their mean, and lowered 5 by over 0.1 eV. In a small cell, VASP's HSE06 repeated 172 sums of the two relaxation energies to 0.3% of their mean in the wider gaps, and to 0.5% in the narrower. In one more it ended in another electronic state, and was 55% higher. A barrier that rests on an extended curve is rough. Searching 61 defects again, with three times the random moves, found a lower state at 7 of their 183 stable charges (4%).", "definitions": "Q is the mass-weighted distance along the straight line from the higher charge's minimum (x = 0) to the lower's (x = 1). A charge's relaxation energy is its energy at the other's structure above its own minimum. Its phonon energy is from the cell's curvature along Q about that minimum, and its Huang–Rhys factor counts the phonons in its relaxation. A barrier on the curves is the least classical energy at which the two states meet, with the carrier at its band's edge. Tunnelling or a crossing off the line can make a real activation energy far lower, and a repulsive centre's field adds to it. Marcus's is (released − λ)²/4λ, for the mean relaxation energy λ, where the two are within twofold. A capture is inverted if it releases more than the final charge's relaxation energy. Light's energies are vertical ones, between the level and that band's edge. They're given where they lie in the gap and both charges keep the carrier on the defect, and don't show that it glows. A width is at half height, for a Gaussian. It takes one vibration along the line for all those in the cell, and so is narrower than they would give wherever soft and stiff ones both take part. A cross-section is for direct capture by many phonons alone, into one final structure, and is the coefficient over √(3kT/m), with the density-of-states mass. It leaves out capture through excited or hydrogen-like states, other vibrations, Auger capture and light, so a real one can be far larger. The carrier is taken to be in its band, though many oxides trap holes by themselves. A host's atom between the sites, with an empty site beside it, has sometimes just swung aside by about 1 Å, with its bonds whole. A small v is a vacancy.", "notes_with_values_in_HSE06_unless_they_name_another_method": ["Some of these results are doubtful; see the notes after them."], "band_gap_eV": {"HSE06": 1.09, "DD-r²SCAN": 1.1, "HISS": 1.35, "r²SCAN": 0.77}, "level_above_valence_band_eV": {"HSE06": -0.04, "DD-r²SCAN": -0.13, "HISS": 0.08, "r²SCAN": -0.26}, "distance_between_the_minima_u½Å": {"HSE06": 1.51, "DD-r²SCAN": 1.44, "HISS": 1.47, "r²SCAN": 1.36}, "longest_move_of_an_atom_Å": {"HSE06": 0.13, "DD-r²SCAN": 0.12, "HISS": 0.12, "r²SCAN": 0.11}, "states": [{"charge": 2, "net_spin_μB": 0, "structure_in_HSE06": "One H lies between the sites, with 1 P at 1.43 Å and 1 Ge at 1.96 Å. One P lies 0.40 Å from a 4-fold site of Si, with 1 H at 1.43 Å and 3 Ge at 2.40 Å. Those two atoms are 1.43 Å apart.", "relaxation_energy_eV": {"HSE06": 0.13, "DD-r²SCAN": 0.11, "HISS": 0.13, "r²SCAN": 0.09}, "phonon_energy_meV": {"HSE06": 22, "DD-r²SCAN": 22, "HISS": 23, "r²SCAN": 22}, "Huang_Rhys_factor": {"HSE06": 5.7, "DD-r²SCAN": 5.1, "HISS": 5.7, "r²SCAN": 4.2}}, {"charge": 1, "net_spin_μB": 1, "structure_in_HSE06": "One H lies between the sites, with 1 P at 1.51 Å and 1 Ge at 1.84 Å. One P lies 0.48 Å from a 4-fold site of Si, with 1 H at 1.51 Å and 3 Ge at 2.37 Å. Those two atoms are 1.51 Å apart.", "relaxation_energy_eV": {"HSE06": 0.09, "DD-r²SCAN": 0.09, "HISS": 0.09, "r²SCAN": 0.08}, "phonon_energy_meV": {"HSE06": 18, "DD-r²SCAN": 19, "HISS": 19, "r²SCAN": 19}, "Huang_Rhys_factor": {"HSE06": 4.9, "DD-r²SCAN": 4.7, "HISS": 4.9, "r²SCAN": 4.2}}], "electron_capture": {"reaction": "P_Si–H_i(+2) + e⁻ → P_Si–H_i(+1)", "centre": "attractive", "energy_released_eV": {"HSE06": 1.14, "DD-r²SCAN": 1.23, "HISS": 1.27, "r²SCAN": 1.04}, "barrier_on_the_curves_eV": {"HSE06": "not found, as the level stops moving", "DD-r²SCAN": "not found, as the level stops moving", "HISS": "not found, as the level stops moving", "r²SCAN": "not found, as the level stops moving"}, "Marcus's_barrier_eV": {"HSE06": 2.45, "DD-r²SCAN": "over 2.5", "HISS": "over 2.5", "r²SCAN": "over 2.5"}, "emitted_light_eV": {"HSE06": 1.05, "HISS": 1.18}, "its_width_at_0_K_eV": {"HSE06": 0.08, "HISS": 0.09}, "no_cross_section": "The curves give none."}, "hole_capture": {"reaction": "P_Si–H_i(+1) + h⁺ → P_Si–H_i(+2)", "centre": "repulsive", "energy_released_eV": {"HSE06": -0.04, "DD-r²SCAN": -0.13, "HISS": 0.08, "r²SCAN": -0.26}, "barrier_on_the_curves_eV": {"HSE06": 0.05, "DD-r²SCAN": 0.14, "HISS": 0.0, "r²SCAN": "not found, as too few points count"}, "Marcus's_barrier_eV": {"HSE06": 0.05, "DD-r²SCAN": 0.14, "HISS": 0.0, "r²SCAN": 0.36}, "absorbed_light_that_frees_the_carrier_eV": {"HISS": 0.17}, "direct_multiphonon_cross_section_at_300_K_cm²": {"HSE06": 4.5e-16, "DD-r²SCAN": 4.3e-17}, "its_range_among_the_hybrids_in_decades": 1.0, "in_HSE06": {"coupling_eV_per_u½Å": 0.047, "coupling_taken_at": "P_Si–H_i(+1)", "Sommerfeld_factor_at_300_K": 0.082, "coefficient_at_300_K_cm³_per_s": 7.7e-09, "cross_section_cm²": {"150 K": 5.6e-17, "450 K": 8.8e-16}, "its_activation_energy_near_300_K_eV": 0.05}}, "agreement_between_methods": {"the_level_lies": {"outside the gap": "HSE06, DD-r²SCAN and r²SCAN", "in the gap's lower half": "HISS"}, "the_electron's_capture_is": {"inverted": "HSE06, DD-r²SCAN, HISS and r²SCAN"}, "the_hole's_capture_is": {"not inverted": "HSE06, DD-r²SCAN, HISS and r²SCAN"}, "range_of_λ_among_the_hybrids_as_percent_of_its_mean": 10}, "atoms_in_HSE06": {"orbital_that_takes_the_carrier": "By Löwdin's projections at x = 0.5 and one k-point, which can make like atoms differ, it has 44% on Ge1 (mostly p) and 18% on P1 (mostly p), and 6% on the half of the atoms that is furthest from the defect.", "bonds_and_near_distances_that_change_most_Å_from_+2_to_+1": ["Ge1–H1 1.961 → 1.840", "H1–P1 1.435 → 1.510", "Ge5–Si2 2.418 → 2.387", "Ge7–Si3 2.418 → 2.387", "Ge6–Si1 2.418 → 2.387", "Ge4–P1 2.397 → 2.372"], "columns": "atom | place at x = 0, in Å from the defect's middle | move to x = 1, in Å | moments at x = 0 and 1, in μB", "nearest_atoms": ["P1 | 0.41 -0.41 -0.41 | 0.04 -0.04 -0.04 | 0.00 0.21", "H1 | -0.41 0.41 0.41 | 0.00 0.00 0.00 | 0.00 0.04", "Ge1 | -1.55 1.55 1.55 | 0.07 -0.07 -0.07 | 0.00 0.33", "Ge2 | 1.65 -1.65 1.22 | 0.01 -0.01 -0.02 | 0.00 0.01", "Ge3 | -1.22 -1.65 -1.66 | 0.02 -0.01 -0.01 | 0.00 0.01", "Ge4 | 1.65 1.22 -1.65 | 0.01 -0.02 -0.01 | 0.00 0.01", "Si1 | -2.67 -0.21 2.67 | 0.00 0.04 0.00 | 0.00 0.03", "Si2 | 0.21 2.67 2.67 | -0.04 0.00 0.00 | 0.00 0.03", "Si3 | -2.67 2.67 -0.22 | 0.00 0.00 0.04 | 0.00 0.03", "Ge5 | -1.24 4.03 4.03 | 0.02 0.00 0.00 | 0.00 0.02", "Ge6 | -4.03 1.24 4.03 | 0.00 -0.02 0.00 | 0.00 0.02", "Ge7 | -4.03 4.03 1.24 | 0.00 0.00 -0.02 | 0.00 0.02"]}, "curves_in_HSE06": {"columns": "x | Q in u½Å | the cell's energy in eV above its own minimum, of P_Si–H_i(+2) | of P_Si–H_i(+1). Brackets mark a point that the curve leaves out, as one charge's electrons are changing their state there or before it, and a dash one that wasn't obtained.", "points": ["-3.78 | -5.72 | 2.630 | –", "-2.88 | -4.36 | 1.427 | (1.605)", "-1.98 | -3.00 | 0.628 | 0.859", "-1.03 | -1.55 | 0.156 | 0.372", "0.00 | 0.00 | 0.000 | 0.089", "0.25 | 0.38 | 0.008 | 0.051", "0.50 | 0.76 | 0.033 | 0.023", "0.75 | 1.14 | 0.072 | 0.006", "1.00 | 1.51 | 0.126 | 0.000", "2.25 | 3.41 | 0.579 | 0.148", "3.49 | 5.28 | (1.220) | 0.642", "4.54 | 6.87 | (2.022) | 1.470", "5.46 | 8.26 | – | 2.680"]}, "host_crystal": {"primitive_cell_Å": ["2.7734 -2.7734 0.0000", "-2.7734 0.0000 -2.7734", "2.7734 2.7734 0.0000"], "supercell_matrix": [[3, 6, 3], [3, 0, 3], [3, 0, -3]], "nearest_image_Å": 16.6, "means_over_directions_in_HSE06": {"optical_permittivity": 12.37, "static_permittivity": 12.4}, "masses_of_one_band_and_valley_in_HSE06": {"electron": {"density_of_states": 0.33, "harmonic_mean": 0.26}, "hole": {"density_of_states": 0.46, "harmonic_mean": 0.16}}}, "notes_on_the_results": {"notes_with_values_in_HSE06_unless_they_name_another_method": ["This P_Si–H_i(+2) lies 0.26 eV above the lowest that was found at that charge, and so is metastable. The level between the two charges' lowest states is at 0.21 eV from the valence band's edge.", "The search for starts, in HSE06 or r²SCAN, met a state a little under its own lowest P_Si–H_i(+2), at this charge or another, in which the host had rearranged further or another defect had formed. That state wasn't taken as a start.", "P_Si–H_i(+1) is never the lowest charge (a negative U), by at least 0.10 eV: +2 and 0 are equal at 0.11 eV from the valence band's edge.", "In the search for starts this pair at +2 lay above its separated parts at every Fermi level, so there it isn't bound, and would last only while they can't move.", "In HSE06, DD-r²SCAN and r²SCAN the level lies outside the gap, so one of the two charges would give up its carrier to a band.", "In HSE06, DD-r²SCAN, HISS and r²SCAN the level stops moving along the line before it reaches the conduction band. An excited state, which an extended curve may follow, or other motions could still take it there, so this doesn't show that electrons are captured slowly."]}, "run_times": ["HSE06 relaxation and search for lower electronic states in our DFT code, 4 runs (217 atoms): 46 to 88 s each on one H100.", "HSE06 in our DFT code: both charges' relaxations, the points of both curves, and the searches for lower electronic states (217 atoms): 581 s on one H100.", "HSE06 relaxation of the perfect supercell, and band edges in the primitive cell, in our DFT code (216 atoms): 21 s on one H200.", "HSE06 electron–phonon couplings with the band edges in our DFT code (217 atoms): 599 s on one H100.", "DD-r²SCAN in our DFT code: both charges' relaxations, the points of both curves, and the searches for lower electronic states (217 atoms): 825 s on one H100.", "DD-r²SCAN relaxation of the perfect supercell, and band edges in the primitive cell, in our DFT code (216 atoms): 23 s on one H200.", "HISS in our DFT code: both charges' relaxations, the points of both curves, and the searches for lower electronic states (217 atoms): 631 s on one H100.", "HISS relaxation of the perfect supercell, and band edges in the primitive cell, in our DFT code (216 atoms): 36 s on one H200.", "r²SCAN in our DFT code: both charges' relaxations, the points of both curves, and the searches for lower electronic states (217 atoms): 5,526 s on 32 vCPUs (AMD EPYC 9755).", "r²SCAN relaxation of the perfect supercell, and band edges in the primitive cell, in our DFT code (216 atoms): 63 s on 32 vCPUs (AMD EPYC)."]}